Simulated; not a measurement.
{"formula": "Dy2SnS5", "space_group": "Pbam", "property": "lattice thermal conductivity", "of": {"temperature_K": 300}, "method": {"name": "the phonons' Boltzmann equation with three-phonon, four-phonon and isotope scattering, and wave-like tunnelling between branches, on forces from r²SCAN", "program": "Our DFT code, phono3py 4.13 and FourPhonon 1.3, with our own scripts for the force constants", "known_error": "In our test of r²SCAN near 300 K on 44 crystals that are bonded in three dimensions, it lay typically 13% above single crystals' measured values and 50% above polycrystals', and one in ten was off by a factor of 2."}, "notes": ["The crystal is taken as perfectly ordered, and any mixing of its elements on one kind of site, as in a solid solution, would usually lower the conductivity, and greatly if their masses differ widely.", "The conductivity is a mean over directions, for the perfect lattice as it is at 0 K, whether or not that survives to this temperature.", "The force constants were fitted to the forces in 86 randomly displaced supercells, with Born charges found by perturbation theory in our DFT code with r²SCAN.", "The strongest bonds set the cubic forces' share, which says little of a loosely held atom.", "The carriers' medians are weighted by the heat that each mode carries, and that of the free path needn't be the product of the other two. These medians follow whichever modes still carry the heat, so more scattering can raise them.", "Branches are counted from the lowest at each wavevector.", "The phonons' mesh has 455 wavevectors, and a listed mode's share of the heat is that of all its equivalent wavevectors together. The modes nearest Γ also stand for the longer waves that the mesh misses, so their shares, and those of the lowest frequencies, depend on the mesh.", "Tunnelling between branches is in the conductivity, and is left out of the shares of the heat and of the medians.", "The 4f levels of Dy, which scatter phonons and hold heat in a real crystal, are left out.", "Wavevectors q are in the reciprocal axes of the conventional cell.", "Our tests of these vibrations against measurement had no crystal with a partly filled 4f shell in the core.", "The values leave out spin–orbit coupling.", "The remaining notes are on the crystal's structure and ground state.", "Dy is calculated as trivalent, with its 4f electrons held in the core, so their moment and levels are left out. Its PAW file is pslibrary's, regenerated with an added f projector that was set by agreement with VASP.", "The ground state's values with spin–orbit coupling are our DFT code's without it, plus the changes that VASP finds in r²SCAN, since our DFT code can't add it with our PAW files that hold 4f electrons in the core."], "structure": {"cell": {"a": 7.737, "b": 11.321, "c": 3.794}, "sites": [["Dy", "4g", 0.0257, 0.3267, 0], ["Sn", "2b", 0, 0, 0.5], ["S", "2d", 0, 0.5, 0.5], ["S", "4g", 0.1681, 0.0978, 0], ["S", "4h", 0.1778, 0.806, 0.5]], "relaxed_in": "r²SCAN", "starting_structure": "a calculated one from the Materials Project"}, "values": {"conductivity_W_per_m_K": 3.6, "conductivity_by_axis_W_per_m_K": {"a": 2.6, "b": 3.6, "c": 4.6}, "isotopically_pure_conductivity_W_per_m_K": 3.6, "conductivity_in_100_nm_grains_W_per_m_K": 2.4, "conductivity_by_axis_within_one_100_nm_grain_W_per_m_K": {"a": 1.8, "b": 2.3, "c": 3.3}, "frequency_below_which_heat_is_carried_in_100_nm_grains_cm-1": {"50%": 69, "90%": 189}, "percent_of_heat_by_the_lowest_three_branches_in_100_nm_grains": 43, "lattice_thermal_diffusivity_mm2_per_s": 2.0, "isochoric_heat_capacity_MJ_per_m3_K": 1.83, "heat_carriers": {"median_free_path_nm": 33, "median_speed_km_per_s": 2.5, "median_lifetime_ps": 13, "percent_of_heat_capacity_that_carries_half_the_heat": 0.84}, "frequency_below_which_heat_is_carried_cm-1": {"50%": 48, "90%": 145}, "percent_of_heat_by_frequency_cm-1": {"0 to 25": 12, "25 to 50": 39, "50 to 75": 17, "75 to 100": 11, "100 to 125": 8, "125 to 150": 5, "150 to 175": 1, "175 to 200": 1, "200 to 225": 1, "over 225": 5}, "percent_of_heat_by_branch": {"1": 17, "2": 22, "3": 21, "4": 4, "5": 4, "6": 2, "7 to 48": 31}, "modes_that_carry_the_most_heat": [{"branch": 3, "at": "q = (0, 1/5, 0)", "equivalent_wavevectors": 2, "frequency_cm-1": 30, "speed_km_per_s": 4.8, "lifetime_ps": 75, "percent_of_heat": 4.8}, {"branch": 3, "at": "q = (0, 0, 1/13)", "equivalent_wavevectors": 2, "frequency_cm-1": 36, "speed_km_per_s": 5.2, "lifetime_ps": 52, "percent_of_heat": 4.6}, {"branch": 2, "at": "q = (1/7, 1/5, 1/13)", "equivalent_wavevectors": 8, "frequency_cm-1": 31, "speed_km_per_s": 2.7, "lifetime_ps": 43, "percent_of_heat": 2.8}, {"branch": 2, "at": "q = (0, 1/5, 1/13)", "equivalent_wavevectors": 4, "frequency_cm-1": 26, "speed_km_per_s": 2.7, "lifetime_ps": 64, "percent_of_heat": 2.4}, {"branch": 3, "at": "q = (1/7, 1/5, 0)", "equivalent_wavevectors": 4, "frequency_cm-1": 40, "speed_km_per_s": 4.1, "lifetime_ps": 27, "percent_of_heat": 2.3}, {"branch": 2, "at": "q = (1/7, 0, 0)", "equivalent_wavevectors": 2, "frequency_cm-1": 17, "speed_km_per_s": 2.6, "lifetime_ps": 96, "percent_of_heat": 1.9}, {"branch": 1, "at": "q = (0, 1/5, 0)", "equivalent_wavevectors": 2, "frequency_cm-1": 17, "speed_km_per_s": 2.8, "lifetime_ps": 89, "percent_of_heat": 1.9}, {"branch": 3, "at": "q = (0, 1/5, 1/13)", "equivalent_wavevectors": 4, "frequency_cm-1": 47, "speed_km_per_s": 4.5, "lifetime_ps": 17, "percent_of_heat": 1.9}], "heat_capacity_weighted_anharmonic_linewidth_percent_of_frequency": 1.9, "cubic_forces_at_classical_thermal_displacements_percent_of_harmonic": 17, "four_phonon_percent_of_heat_carrying_phonons_scattering": 5, "tunnelling_percent_of_conductivity": 6}, "ground_state": {"method": "r²SCAN", "program": "our DFT code", "energy_above_hull_meV_per_atom": 17, "magnetic_order_without_4f_moments": "none"}, "notes_on_the_results": {"notes": ["The conductivity would be 5% higher without four-phonon scattering, and unchanged in the relaxation-time approximation.", "Our own correction for the longest sound waves, which phono3py's mesh samples poorly, gives 14% of the conductivity.", "The grains' walls are taken to scatter every phonon. The conductivity in grains includes 0.21 W/(m K) of tunnelling, which was calculated again with the walls' scattering added to the modes' widths. The values by axis within one grain include tunnelling.", "Tunnelling isn't calculated again for the mean values without four-phonon scattering and with one isotope of each element, but is held at 0.21 W/(m K).", "By the fitted force constants, the lowest optical mode at Γ is 60 cm⁻¹, moving the atoms mostly along a, with 92% of its kinetic energy on Dy; and the lowest mode of the waves that double the cell, at q = (0, 1/2, 0), is 39 cm⁻¹, moving the atoms mostly along a, with 64% of its kinetic energy on Dy, 19% on S and 16% on Sn. Under 40 cm⁻¹ the fit can be off by tens of cm⁻¹, and can hide a weak instability. A mode can be low because its atoms are heavy, so these shares needn't show which atom is held most loosely.", "A separate calculation of its harmonic spectrum, by frozen waves, found no imaginary mode at its own wavevectors.", "The remaining notes are on the crystal's structure and ground state.", "At its size, the gap in r²SCAN is typically 20 to 40% too narrow, by our tests, and can be under half the real one."]}, "run_times": {"this_property": ["Drawing of randomly displaced supercells: 2 s on 4 vCPUs (AMD EPYC).", "Our DFT code, r²SCAN single point, 90 runs: from 8 s (48 atoms, 2×2×2 k-mesh) to 38 s (80 atoms, 12 k-points) on 16 vCPUs (AMD EPYC), summing to 28 min.", "Our DFT code, r²SCAN DFPT permittivity and Born charges with their ground state (16 atoms, 120 k-points, 672-point k-mesh for the field's response in a reduced basis): 5.5 min on 16 vCPUs (AMD EPYC).", "phono3py and FourPhonon, phonon Boltzmann transport with three-phonon scattering and randomly sampled four-phonon processes, after a fit of force constants to given forces (16 atoms, 455 three-phonon q-points): 2.9 min on 16 vCPUs (AMD EPYC).", "Together these used 9.8 vCPU-hours."]}}